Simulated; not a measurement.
{"formula": "Gd3Sc2S7", "space_group": "Cm", "property": "relaxed structure and formation energy", "method": {"name": "r²SCAN", "program": "dft", "known_error": "On compounds other than oxides and halides in our tests, it missed measured formation enthalpies by 0.06 eV per atom and volumes by 1.6% on average. Its competing phases and elements may have used any of our builds. Put on one zero, their energies agreed within 0.13 meV per atom in nine of ten, but about one magnetic run in fifty ended in another state."}, "notes": ["A learned potential took the relaxation's first steps, and DFT finished it. No distortion of lower symmetry was looked for, except any that an order of spins or orbitals brings, so the crystal may be unstable against one.", "The hull is built from a list of measured and predicted phases of these elements, in the same method. Most of those were relaxed by a learned potential and then loosely by DFT, which in a few left the potential's cell as it was.", "In our tests the cohesive energies of 22 transition metals missed by 0.4 eV per atom on average, and a compound carries its elements' errors in proportion.", "The states at the Fermi level are averaged over about 0.1 eV.", "A label such as Gd1 counts that element's sites, in the structure's order.", "r²SCAN can choose the wrong magnetic order in a metal."], "caution": "Some of these results are doubtful; see the notes after them.", "values": {"formation_energy_eV_per_atom": -2.308, "energy_above_hull_meV_per_atom": 0, "cohesive_energy_eV_per_atom": 5.71, "band_gap_eV": 0.0, "states_at_fermi_level_per_eV_per_atom": 0.14, "unenhanced_sommerfeld_coefficient_mJ_per_K2_per_mol_of_atoms": 0.33, "density_g_per_cm3": 5.02, "volume_Å3_per_atom": 21.66, "magnetic_order": "ferrimagnetic", "kind_of_order_is_decided_in_this_method": false, "net_moment_μB_per_formula_unit": 7.01, "dimensions_of_bonding": 3, "is_polar": true, "nearest_neighbours_Å": {"Sc–S": 2.54, "Gd–S": 2.7}, "neighbours": {"Gd1": "6 S (3 at 2.70, 2 at 2.77 and 1 at 2.78 Å) [GdS₆ octahedron, angles 85 to 94°]", "Gd2": "7 S at 2.76 to 2.93 Å", "Gd3": "8 S (7 at 2.77 to 2.96 and 1 at 3.60 Å) [1 more S at 4.20 Å]", "Sc1 and Sc2": "6 S at 2.54 to 2.70 Å [ScS₆ octahedron, angles 86 to 95°]", "S1, S2 and S4": "2 Sc at 2.62 to 2.63 Å and 3 Gd at 2.78 to 2.96 Å", "S3": "2 Sc at 2.56 Å and 3 Gd (2 at 2.70 and 1 at 3.60 Å)", "S5": "1 Sc at 2.70 Å and 4 Gd (2 at 2.77 and 2 at 2.93 Å)", "S6": "1 Sc at 2.54 Å and 3 Gd (1 at 2.70 and 2 at 2.76 Å)", "S7": "2 Sc at 2.54 Å and 2 Gd at 2.77 Å"}, "shortest_distances_of_other_pairs_Å": {"Gd–Sc": 3.66, "Gd–Gd": 3.77, "Sc–Sc": 3.77}, "lowest_mixture_of_other_formulas": [{"formula": "Gd2S3", "space_group": "Pnma", "share_of_atoms": 0.417, "formation_energy_eV_per_atom": -2.356, "structure_is_from": "the Materials Project"}, {"formula": "Sc5S6", "space_group": "C2/m", "share_of_atoms": 0.306, "formation_energy_eV_per_atom": -2.213, "structure_is_from": "Alexandria"}, {"formula": "Gd3ScS6", "space_group": "Pnnm", "share_of_atoms": 0.278, "formation_energy_eV_per_atom": -2.326, "structure_is_from": "the Materials Project"}], "energy_above_that_mixture_meV_per_atom": -4}, "structure": {"cell": {"a": 12.428, "b": 3.767, "c": 11.469, "beta": 104.54}, "sites": [["Gd", "2a", 0, 0, 0], ["Gd", "2a", 0.1866, 0, 0.7585], ["Gd", "2a", 0.5838, 0, 0.3804], ["Sc", "2a", 0.7769, 0, 0.1567], ["Sc", "2a", 0.8851, 0, 0.5712], ["S", "2a", 0.1556, 0, 0.2214], ["S", "2a", 0.2335, 0, 0.5235], ["S", "2a", 0.3875, 0, 0.0896], ["S", "2a", 0.5363, 0, 0.6207], ["S", "2a", 0.6379, 0, 0.9346], ["S", "2a", 0.8533, 0, 0.7815], ["S", "2a", 0.9171, 0, 0.3609]], "relaxed_in": "r²SCAN", "before_relaxation": {"source": "a guess, made by putting other elements into another crystal's structure, and relaxing or resizing it with learned potentials", "space_group": "Cm", "cell": {"a": 12.476, "b": 3.772, "c": 11.475, "beta": 104.44}, "sites": [["Gd", "2a", 0, 0, 0], ["Gd", "2a", 0.1854, 0, 0.7564], ["Gd", "2a", 0.5849, 0, 0.3823], ["Sc", "2a", 0.7767, 0, 0.1564], ["Sc", "2a", 0.8848, 0, 0.5709], ["S", "2a", 0.1556, 0, 0.2208], ["S", "2a", 0.2334, 0, 0.5227], ["S", "2a", 0.3878, 0, 0.0894], ["S", "2a", 0.5363, 0, 0.6206], ["S", "2a", 0.6367, 0, 0.934], ["S", "2a", 0.8521, 0, 0.7815], ["S", "2a", 0.9183, 0, 0.3605]]}}, "notes_on_the_results": {"notes": ["Through its 6 S, Gd1 shares edges with 5 Gd and 3 Sc, and corners with 4 Gd (Gd–S–Gd 114 to 151°) and 3 Sc. Through its 7 S, Gd2 shares faces with 2 Gd, edges with 3 Gd and 3 Sc, and corners with 4 Gd and 4 Sc. Through its 8 S, Gd3 shares faces with 2 Gd, edges with 4 Gd and 6 Sc, and corners with 4 Sc. Through its 6 S, Sc1 shares edges with 6 Gd and 2 Sc, and corners with 6 Gd and 1 Sc (Sc–S–Sc 130°). Through its 6 S, Sc2 shares edges with 6 Gd and 2 Sc, and corners with 5 Gd and 1 Sc (Sc–S–Sc 130°).", "The formation energy is relative to ferromagnetic hcp Gd, hcp Sc (ferromagnetic in r²SCAN, unlike the real metal; the moments lower that metal by about 40 meV per Sc atom) and orthorhombic S₈.", "Learned potentials relaxed some other structures of this formula and put them higher, and DFT didn't calculate them, so one may still be lower. The nearest is in space group C2/m, and is estimated to lie about 10 meV per atom higher.", "The relaxed crystal is itself among the listed phases, one built by analogy with a form of Ho₃Sc₂S₇.", "The magnetic order is undecided, since the lowest states are too close to rank with confidence.", "Its electrons could fill whole bands, but these overlap the next by at least 1.60 eV."]}, "run_times": {"relaxation_and_ground_state": ["The learned potential PET-OMat, first guess at the structure, which DFT may not use (12 atoms): 13 s on 4 vCPUs (AMD EPYC).", "r²SCAN single point (12 atoms, 48 k-points, spin-polarised): 60 s on 4 vCPUs (Intel Xeon).", "r²SCAN single point, 32 runs (spin-polarised): from 18 s (12 atoms, 216 k-points, light settings) to 1.8 min (24 atoms, 120 k-points, light settings) on 16 vCPUs, summing to 27 min.", "r²SCAN relaxation (12 atoms, 160 k-points, spin-polarised, 5 steps): 17 s on 16 vCPUs (AMD EPYC).", "r²SCAN single point with band energies (12 atoms, 432 k-points, bands at 262 k-points, spin-polarised): 2.1 min on 16 vCPUs (Intel Xeon).", "Together these used 7.9 vCPU-hours."]}}